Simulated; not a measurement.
{"material": "amorphous Bi₅₀Pb₅₀ oxide", "nominal_atomic_percent": {"Bi": 22.22, "O": 55.56, "Pb": 22.22}, "how_its_cells_were_made": "The learned potential PET-MAD-S 1.6 cooled 6 melts of about 99 atoms (starting temperature 3900 to 4500 K) at 85 to 98 K/ps, with its pressure corrected to DFT's, to 45% of their starting temperature, and then to 300 K in a few ps. VASP, in r²SCAN+rVV10 without spin, then relaxed each glass's atoms and volume at 0 K. Springs kept the hot anions from pairing. So fast a quench leaves more disorder than a real glass has, and the composition may really crystallise or unmix.", "cell": "Number 1 of 6. One cell's values scatter about the glass's.", "atoms_in_the_cell": {"Bi": 22, "O": 55, "Pb": 22}, "structure": {"method": "A learned potential's quench, last relaxed in r²SCAN+rVV10 by our DFT code.", "cubic_cell_side_angstrom": 12.835, "positions_angstrom": {"Bi": [[8.83, 8.53, 2.36], [12.72, 1.05, 3.92], [12.47, 0.4, 0.35], [12.79, 4.81, 9.05], [6.05, 2.28, 2.5], [8.97, 0.09, 9.01], [3.21, 3.31, 10.87], [11.47, 10.87, 10.19], [3.95, 9.99, 10.44], [3.29, 5.38, 0.92], [12.04, 9.49, 0.76], [12.76, 3.89, 12.41], [9.62, 11.93, 2.63], [3.7, 0.17, 4.88], [10.72, 5.77, 1.99], [6.02, 11.31, 2.68], [2.59, 2.0, 1.94], [10.02, 6.92, 5.49], [6.73, 8.94, 5.12], [9.81, 10.07, 7.05], [3.02, 6.49, 8.16], [2.44, 9.21, 4.04]], "O": [[3.98, 12.54, 2.82], [0.45, 2.42, 2.34], [2.55, 7.78, 9.8], [4.46, 9.65, 3.77], [10.29, 9.44, 9.05], [2.35, 1.58, 4.14], [0.09, 2.99, 5.05], [6.7, 11.04, 4.67], [2.88, 4.17, 2.78], [2.31, 1.61, 9.89], [10.71, 7.27, 3.46], [8.65, 5.76, 1.8], [2.86, 8.32, 6.92], [10.53, 9.71, 11.9], [3.57, 6.84, 2.69], [7.97, 11.21, 8.48], [1.6, 10.07, 2.33], [4.44, 3.72, 0.14], [9.41, 12.6, 0.65], [8.06, 8.76, 7.13], [0.61, 5.55, 11.35], [12.63, 11.33, 12.45], [9.89, 12.19, 10.78], [8.0, 10.52, 1.92], [11.14, 8.41, 6.4], [2.03, 4.57, 8.94], [5.39, 1.48, 4.86], [12.4, 3.15, 10.54], [1.28, 0.57, 7.11], [5.03, 6.43, 0.34], [10.75, 12.14, 8.21], [11.71, 12.79, 2.22], [4.61, 11.99, 10.62], [4.9, 2.0, 10.51], [10.6, 10.08, 2.15], [1.98, 5.3, 5.32], [2.7, 10.65, 8.9], [7.2, 2.36, 0.69], [8.77, 8.94, 4.46], [5.25, 9.36, 8.94], [7.48, 0.33, 11.31], [6.05, 4.52, 2.33], [1.53, 0.18, 1.2], [7.19, 0.27, 2.93], [10.67, 1.55, 4.33], [7.73, 2.76, 3.77], [2.14, 10.91, 5.35], [12.78, 3.02, 7.83], [11.69, 5.63, 5.94], [11.08, 7.4, 0.48], [10.19, 4.4, 3.85], [1.79, 2.98, 12.6], [12.69, 8.41, 10.62], [6.72, 7.88, 3.1], [0.93, 6.74, 7.85]], "Pb": [[4.0, 5.38, 4.33], [5.48, 0.68, 12.16], [10.87, 3.44, 5.93], [0.9, 8.97, 8.54], [7.56, 5.28, 3.7], [7.49, 9.17, 9.24], [1.48, 7.52, 11.76], [0.5, 7.11, 5.71], [9.69, 2.63, 2.68], [0.21, 1.18, 9.17], [7.42, 0.77, 5.14], [2.88, 11.29, 1.13], [0.33, 11.65, 6.38], [6.57, 4.73, 0.11], [8.4, 11.09, 12.17], [5.02, 8.24, 1.69], [4.04, 0.53, 8.96], [4.04, 10.16, 7.07], [0.65, 4.58, 3.58], [10.62, 7.62, 11.04], [1.84, 2.86, 6.58], [8.91, 1.67, 12.32]]}}, "density": {"method": "The volume that VASP's r²SCAN+rVV10 gave after the learned potential's quench.", "known_error": "It was 4% from the measured density (root mean square) in 45 oxide glasses and dense films.", "caution": "Some of these results are doubtful; see the notes after them.", "g_per_cm3": 7.88, "notes_on_the_results": {"caution": ["In this cell, 11% of the volume lies over 2.2 Å from any atom, where another cell of this glass has 3%. Such holes can put the density, the conductivity and the dielectric constants far under a dense film's."]}}, "thermal_conductivity": {"method": "Calculated by the harmonic theory of Allen and Feldman, in r²SCAN+rVV10 without spin, by our plane-wave PAW DFT code. That relaxed the cell's atoms again at its volume, to 0.003 eV/Å, and found its force constants by perturbation theory, at 500 eV and Γ. They were interpolated to 4×4×4 wavevectors, with the long-ranged forces of the Born charges. A mode's diffusivity sums its couplings to the others by the heat flux, and we gave that sum's delta function a Gaussian's standard deviation of 0.64 meV, which is four spacings of the lower half of the modes. The modes have Bose–Einstein statistics, and the structure is frozen at every temperature. Anharmonicity, the long free paths of sound waves, any electrons' heat and a film's interfaces are left out.", "known_error": "It usually reads low, and it failed its check on films. For about 55 bulk oxide glasses at room temperature, it gave a median 0.8 of the measured value, and 0.65 to 1.1 for eight in ten. About a quarter of those were measured as diffusivities, which we multiplied by our own heat capacities. For 19 oxide and nitride films the median was 0.8 too, but that range was 0.5 to 1.6, and it predicted the changes between one laboratory's films no better than assuming none. In–Zn and In–Ga–Zn oxides read 0.45 to 0.75, and no oxide of Hf or Zr could be checked. Other temperatures are nearly unchecked, and the cold values can be much lower still, as Si₃N₄'s was at 100 K.", "at_300_k_w_per_m_k": 0.334, "along_x_y_and_z_at_300_k_w_per_m_k": [0.333, 0.368, 0.301], "by_temperature_w_per_m_k": {"100 K": 0.196, "150 K": 0.25, "200 K": 0.289, "250 K": 0.316, "300 K": 0.334, "400 K": 0.355, "500 K": 0.366, "600 K": 0.373}}, "dielectric_response": {"method": "Perturbation theory in r²SCAN+rVV10 by our DFT code, on a shifted 2×2×2 mesh, with the ions' part from the harmonic modes at Γ. One soft mode can dominate that part in a cell.", "known_error": "These weren't themselves checked against measurements. In 356 oxide cells both constants were a median 2% above those of a method in VASP, whose static constant erred by about 25% against measured oxides. That one was 1.6 to 1.8 times too high for five of nine films with much La or Zr, and only 0.4 to 0.6 of the four highest measured constants, those of Nb₂O₅, SrTa₂O₆, LaLuO₃ and a bismuth borate.", "electronic_dielectric_constant": 4.95, "static_dielectric_constant": 23.0, "mean_born_charges_e": {"Bi": 3.63, "O": -2.53, "Pb": 2.7}}, "run_times": ["r²SCAN+rVV10 relaxation, perturbation theory with a field and Allen–Feldman sums in our DFT code (99 atoms): 2,484 s on 16 vCPUs (AMD EPYC)."]}